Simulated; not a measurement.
{"what": "Modifying a surface, as before an etch: added Cl, on Si(111), with one Cl on each top Si atom", "coverage": "2 Cl atoms in the cell, which is 1.7 per nm², or 2/9 for each (1×1) cell of the unreconstructed face", "series": "The coverage changes, through 2, 4, 6, 8 and 12 in the cell.", "method": "Plane-wave PAW DFT in our DFT code, with a smooth cutoff centred on 570 eV, a Γ-centred 3×3 mesh, a dipole correction, and Gaussian smearing of 0.02 eV, extrapolated to zero. Slabs and gases were relaxed in r²SCAN+rVV10. RPBE, rev-vdW-DF2 and HSE06 are single points on the r²SCAN+rVV10 structures and lattice, and of those only rev-vdW-DF2 has dispersion. The cell keeps the untreated lattice, so a modified layer can be strained. Energies have no zero-point, thermal or spin–orbit terms, and none is a barrier. Each slab's energy had a search for lower electronic states, spin-polarised ones included (a lighter one in HSE06). Each gas is the lowest of a few shapes, in each functional's own lowest spin, which needn't be the measured ground state.", "starting_surface": "Cl₉H₉Si₅₄, over 115.2 Å². The slab was cut from the bulk crystal, with 3 bilayers and an H-capped back. The lowest bilayer and its H are held.", "search": "Basin hopping with short anneals, on the learned potentials PET-MAD-XS and PET-MAD-S (1.6), which have no spin, tried 3,622 structures, with the added atoms on the surface, in its bonds and beneath it. The lowest structures on like materials were also tried here, first on a learned potential. The surface's own atoms could move, but none was added or lost. A structure didn't count if a molecule had come off, if two like added atoms had bonded, if one lay among the held atoms, or if it stood over 6 Å above the starting top. DFT calculated 4 of them and relaxed 2, with PET-MAD-S choosing the optimiser's steps. The lowest in this cell needn't be the real surface's form, nor one that it can reach.", "known_errors": "This kind's check against measurements passed for structures, and missed for energies and levels. In r²SCAN+rVV10, 25 bond lengths of adatoms on metals, Si and Ge were off by a mean 1.3% (0.03 Å), and the commonest site was right in all 30 layers, though for I on Ni(100) the lowest structure was a rebuilt one, and not the measured overlayer. It overbound H, O, Cl and I on metals by a mean 12% of the bond to the free atom (0.41 eV in 14 cases, against a mark of 8%), and by 28% in the four with a halogen. On those 14, rev-vdW-DF2 erred by 12% and RPBE by 5%. They take the lowest calculated coverage, which can be below the measured one. In r²SCAN+rVV10, eight changes of a work function, ionisation energy or electron affinity were off by a mean 38% (0.51 eV, against a mark of 25%), and 11 of 12 measured signs were right. The largest error was 87% (2.6 eV), for O on diamond, where the search found a rebuilt layer that the real surface needn't have. No binding energy was checked on a semiconductor. Against nine measured enthalpies of reactions among main-group gases, the bare electronic energies were off by a mean 2% (0.16 eV) in r²SCAN+rVV10, 8% in RPBE, 5% in rev-vdW-DF2 and 2% in HSE06. Against four of tungsten's fluorides, which also lack spin–orbit coupling, r²SCAN+rVV10 overbound by a mean 7% (0.9 eV). Removal energies haven't been checked against measurements, and aren't etch rates. They can jump by several eV between coverages, with how well the hole heals. Of about 1,600 whose remaining atoms another calculation also reached, a fifth were over 10% lower with the rest in its lowest known form. RPBE's removal energies can be far below the others'. In one test each on Si, TiN and HfO₂, relaxing the slabs in RPBE at its own volume raised them by 1, 5 and 19% (up to 0.65 eV), which closed under a fifth of that difference. A second search, twice as hard and from another seed, ended over 0.05 eV a cell above or below the first in 3 of 78 plain overlayers, and in 33 of 76 rebuilt layers. Those 33 differed by a median 3% of the mean reaction energy (0.04 eV), and four by over 10%. On the same structures and one k-point, VASP differed from our DFT code by a mean 0.7% in both 173 reaction energies (0.01 eV) and 100 removal energies (0.03 eV). Lower structures can still have been missed. A rebuilt layer's shift of levels depends on the structure that its search ended in, which all the methods share. In 76 such layers a second search moved it by a mean 22% (0.24 eV) in r²SCAN+rVV10, and by up to 2 eV, with a change of sign. It moved 78 plain overlayers' shifts by a mean 4%, and seven of those by 0.05 to 0.5 eV.", "lowest_structure_in_r²SCAN+rVV10": "Back bonds broken in the cell: 1. Added atoms that lie beneath a neighbour: 0. Atoms other than H, N, O, S and halogens that lie over 1.2 Å from the starting places that they best match: 1 Si (up to 1.9 Å; 1 lifted by over 1.5 Å, and at most 1.9).", "reaction_energies_eV (negative is downhill)": [{"reaction": "1/2 Cl₂(g) → Cl(surface)", "mean_from_the_starting_surface": {"r²SCAN+rVV10": -0.44, "RPBE": 0.12, "rev-vdW-DF2": -0.41, "HSE06": -0.16}, "methods_on_its_sign": "they disagree, though the two with dispersion agree"}, {"reaction": "Cl(g) → Cl(surface)", "mean_from_the_starting_surface": {"r²SCAN+rVV10": -1.75, "RPBE": -1.17, "rev-vdW-DF2": -1.83, "HSE06": -1.47}, "methods_on_its_sign": "they agree"}, {"reaction": "HCl(g) → Cl(surface) + 1/2 H₂(g)", "mean_from_the_starting_surface": {"r²SCAN+rVV10": 0.52, "RPBE": 1.03, "rev-vdW-DF2": 0.45, "HSE06": 0.82}, "methods_on_its_sign": "they agree"}], "taking_off_an_atom": {"about": "The energy to take one atom of the surface into the gas, alone or with ligands from within 5 Å. PET-MAD-S ranked up to 12 unlike atoms that have enough within that reach, mostly with only their own and the nearest others, and DFT relaxed what the easiest of those left behind. That had no further search, so each value is an upper bound on its reaction's energy in this cell. A lone atom was taken from a modified site. Bonds and moves are net changes, since a like atom can drop into the hole. Only these products were tried.", "from_this_surface": [{"leaves_as": "SiCl(g)", "its_unpaired_electrons_in_r²SCAN+rVV10": 1, "energy_eV": {"r²SCAN+rVV10": 5.06, "RPBE": 3.74, "rev-vdW-DF2": 4.59, "HSE06": 4.75}, "methods_on_the_sign": "they agree", "bonds_cut": {"Si–Si": 3}, "net_bonds_gained_by_the_rest": {"Si–Cl": 1}, "its_ligands": "It had 1 of its 1 ligand already.", "atoms_tried": 4, "largest_move_of_the_rest_Å": 1.68, "doubts": ["Some of these results are doubtful; see the notes after them."], "notes_on_the_results": {"doubts": ["It has little or no gap in r²SCAN+rVV10, and the mesh was chosen for a slab with one.", "In HSE06 the program warned of: unconfirmed state."]}}, {"leaves_as": "SiCl₂(g)", "its_unpaired_electrons_in_r²SCAN+rVV10": 0, "energy_eV": {"r²SCAN+rVV10": 1.87, "RPBE": 0.26, "rev-vdW-DF2": 1.48, "HSE06": 1.33}, "methods_on_the_sign": "they agree", "bonds_cut": {"Si–Si": 3, "Si–Cl": 1}, "net_bonds_gained_by_the_rest": {"Si–Si": 1}, "its_ligands": "It had 1 of its 2 ligands, and took 1 from other atoms.", "atoms_tried": 4, "largest_move_of_the_rest_Å": 2.55}, {"leaves_as": "SiCl₄(g)", "its_unpaired_electrons_in_r²SCAN+rVV10": 0, "energy_eV": {"r²SCAN+rVV10": 1.48, "RPBE": -0.61, "rev-vdW-DF2": 1.27, "HSE06": 0.84}, "methods_on_the_sign": "they disagree, though the two with dispersion agree", "bonds_cut": {"Si–Si": 3, "Si–Cl": 3}, "net_bonds_gained_by_the_rest": {"Si–Si": 1}, "its_ligands": "It had 1 of its 4 ligands, and took 3 from other atoms.", "atoms_tried": 4, "largest_move_of_the_rest_Å": 1.89, "doubts": ["Some of these results are doubtful; see the notes after them."], "notes_on_the_results": {"doubts": ["It has little or no gap in r²SCAN+rVV10, and the mesh was chosen for a slab with one.", "In rev-vdW-DF2 the program warned of: uncompensated moments."]}}], "from_the_starting_surface": [{"leaves_as": "SiCl(g)", "its_unpaired_electrons_in_r²SCAN+rVV10": 1, "energy_eV": {"r²SCAN+rVV10": 6.27, "RPBE": 4.87, "rev-vdW-DF2": 5.66, "HSE06": 6.05}, "methods_on_the_sign": "they agree", "bonds_cut": {"Si–Si": 3}, "its_ligands": "It had 1 of its 1 ligand already.", "atoms_tried": 1, "largest_move_of_the_rest_Å": 0.15, "doubts": ["Some of these results are doubtful; see the notes after them."], "notes_on_the_results": {"doubts": ["It has little or no gap in r²SCAN+rVV10, and the mesh was chosen for a slab with one."]}}]}, "the_modified_layer": {"about": "All in r²SCAN+rVV10, as means over each group. For the surface's own atoms, two numbers are the values before and after the modification. Bonds are judged by distance. A back bond joins two of the starting surface's atoms, other than H and terminal groups, and counts as broken once it's 25% longer or another atom has gone into it. ICOHP (more negative for a stronger covalent bond, and not a bond energy) and the bond order ICOBI come from our DFT code's own, still provisional projection, and compare only between bonds of the same elements. Bader's charges are left out where their basins are in doubt. Löwdin's depend on the projection, and show only trends.", "added_atoms": [{"atoms": "2 Cl, bonded to 1 Si", "height_over_those_Å": 2.06, "Bader_charge_e": -0.79, "Löwdin_charge_e": -0.18, "Cl–Si": {"length_Å": 2.064, "ICOHP_eV": -6.78, "ICOBI": 0.81}}], "lowest_and_highest_added_atom_over_the_starting_top_Å": [-3.56, 1.13], "mean_distance_to_the_nearest_like_added_atom_Å": {"Cl": 4.68}, "the_surface's_atoms": [{"atoms": "1 Si, bonded to 1 Cl of the added atoms", "rise_Å": -0.45, "Bader_charge_e": [-0.01, null], "change_of_Löwdin_charge_e": 0.3, "back_bonds_an_atom": {"before": 4.0, "kept": 3.0, "broken": 1.0}, "kept_back_bonds": {"to": "Si", "length_Å": [2.354, 2.321], "ICOHP_eV": [-5.52, -5.71], "ICOBI": [0.923, 0.92]}}, {"atoms": "1 lifted Si, bonded to 1 Cl of the added atoms", "rise_Å": 1.91, "Bader_charge_e": [0.06, 0.9], "change_of_Löwdin_charge_e": 0.37, "back_bonds_an_atom": {"before": 4.0, "kept": 3.0, "broken": 1.0}, "kept_back_bonds": {"to": "Si", "length_Å": [2.349, 2.408], "ICOHP_eV": [-5.52, -5.15], "ICOBI": [0.897, 0.837]}}], "broken_back_bonds_in_the_cell": 1}, "levels_eV": {"about": "The edges are the highest filled and lowest empty levels on the mesh, from the vacuum over the top face. The whole slab's are often states of its untreated back, so the upper half's take only levels with a third or more of their weight above about the starting slab's middle, and can jump by 1 eV or more as a level crosses that share. They are a thin slab's, which may be surface states, and aren't the bulk's ionisation energy or electron affinity.", "edges": {"r²SCAN+rVV10": {"before": {"whole_slab": [-5.92, -4.73], "upper_half": [-5.92, -4.73]}, "after": {"whole_slab": [-6.05, -4.99], "upper_half": [-6.05, -4.69]}}, "HSE06": {"before": {"whole_slab": [-6.25, -4.63], "upper_half": [-6.25, -4.63]}, "after": {"whole_slab": [-6.39, -4.89], "upper_half": [-6.39, -4.59]}}}, "rise_of_the_vacuum_level_over_the_held_atoms'_potential": {"r²SCAN+rVV10": 0.19, "RPBE": 0.16, "rev-vdW-DF2": 0.17, "HSE06": 0.2}}, "other_structures": {"others_that_r²SCAN+rVV10_relaxed_to_within_0.01_to_0.2_eV_a_cell": 0}, "structure": {"about": "Relaxed in r²SCAN+rVV10, in Cartesian Å, and without its 27 deepest atoms.", "cell": [[11.531, 0.0, 0.0], [-5.766, 9.986, 0.0], [0.0, 0.0, 30.0]], "added": ["Cl 5.77 5.55 13.73", "Cl 5.76 5.56 9.05"], "others": ["Cl 5.76 8.68 12.90", "Cl 3.06 3.99 12.90", "Cl 8.47 3.98 12.90", "Cl -1.98 7.74 12.64", "Cl 1.98 7.74 12.64", "Cl 5.76 1.18 12.64", "Cl 9.42 1.00 12.61", "Cl 2.11 1.00 12.61", "Cl 0.00 4.66 12.61", "Si 5.76 5.55 11.68", "Si 5.76 7.86 11.01", "Si 3.76 4.39 11.01", "Si 7.77 4.39 11.01", "Si -1.93 7.77 10.57", "Si 1.93 7.77 10.57", "Si 5.76 1.12 10.57", "Si 9.57 1.09 10.56", "Si 1.95 1.09 10.56", "Si 0.00 4.48 10.56", "Si 0.00 2.22 9.87", "Si 3.89 8.82 9.85", "Si -3.89 8.82 9.85", "Si -1.99 5.54 9.85", "Si 1.99 5.54 9.85", "Si 3.87 2.29 9.85", "Si 7.66 2.29 9.85", "Si 0.00 8.88 9.82", "Si 0.00 2.22 7.48", "Si 3.87 8.87 7.47", "Si -3.87 8.87 7.47", "Si 3.83 2.24 7.47", "Si 1.94 5.53 7.47", "Si 7.70 2.24 7.47", "Si -1.94 5.53 7.47", "Si 0.00 8.88 7.45", "Si 5.76 5.55 6.97", "Si 7.70 0.01 6.67", "Si 3.83 0.01 6.67", "Si 0.00 6.65 6.67", "Si 0.00 0.01 6.65", "Si -1.92 3.33 6.65", "Si 1.91 3.33 6.65", "Si 5.76 3.26 6.58", "Si 3.78 6.69 6.58", "Si -3.78 6.69 6.58"]}, "beyond_DFT": {"method": "The RPA is exact exchange and the random-phase approximation's correlation on PBEsol's orbitals, in our DFT code, as single points without spin on the r²SCAN+rVV10 structures, and rSE adds renormalised single excitations. The slabs have one shifted k-point, or 2×2 where that needed a large correction, and 10 Å or more of vacuum, and the response a cutoff of 200 eV, with our DFT code's own corrections for the mesh and that cutoff. A 2×2 mesh moved three such energies by at most 2%, and six with large corrections by 1 to 22% (about 0.02 eV at most). 400 eV moved three on Si(100) by about 1%. These values haven't been checked against measurements.", "k_mesh": "1×1", "reaction": "1/2 Cl₂(g) → Cl(surface)", "mean_from_the_starting_surface_eV": {"RPA": -0.29, "RPA+rSE": -0.5}}, "run_times": ["r²SCAN+rVV10 relaxation of the starting surface in our DFT code, with other functionals' single points (72 atoms): 517 s on 16 vCPUs (AMD EPYC).", "r²SCAN+rVV10 relaxations of a gas in our DFT code, with other functionals' single points, 7 runs (1 to 5 atoms): 29 to 381 s each on 8 vCPUs (AMD EPYC).", "relaxations with the treatment undone, on the learned potential PET-MAD-S (1.6): 27 s on 16 vCPUs (AMD EPYC 9755).", "r²SCAN+rVV10 relaxations of the surfaces that products leave behind, in our DFT code, with other functionals' single points, 3 runs (70 to 72 atoms): 1,505 to 10,775 s each on 16 vCPUs (AMD EPYC, Intel Xeon).", "HSE06 single points in our DFT code, from r²SCAN+rVV10's states, 2 runs (70 to 72 atoms): 38 to 55 s each on one H100.", "basin hopping on the learned potentials PET-MAD-XS and PET-MAD-S (1.6), 2 runs (74 atoms): 399 to 547 s each on 16 vCPUs (AMD EPYC).", "r²SCAN+rVV10 relaxations of a coverage's candidates in our DFT code, with other functionals' single points (74 atoms): 1,121 s on 16 vCPUs (Intel Xeon).", "relaxations with a learned potential, and not DFT (74 atoms): 1 s on one shared H100.", "HSE06 single points in our DFT code, from r²SCAN+rVV10's states (72 atoms): 4,148 s on 32 vCPUs (AMD EPYC 9755).", "the RPA on PBEsol's orbitals, in our DFT code, 3 runs (2 to 74 atoms): 15 to 36 s each on one H100."]}